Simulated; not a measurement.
{"fragment": "SiH3SiH2", "formula": "Si2H5", "covered_by": "Cl*, 6 in the cell, or 5.7 a nm²", "face": "δ-Ni₂Si(100)", "about": "Part of a network of reactions for the thermal atomic layer deposition of Ni2Si on itself. The slab was cut from the crystal at rev-vdW-DF2's lattice (a = 5.016, b = 3.715, c = 7.040 Å), and is 6.9 Å thick, with its lowest 44% of atoms held and Ni outermost. In rev-vdW-DF2 it had the lowest surface energy, by only 1 to 3%, of 57 endings of 9 low-index faces that aren't polar, each in its smallest cell, at chemical potentials midway between those of the film's equilibria with its two neighbouring solids. In rev-vdW-DF2's tests of this slab with Cl, CO and an adatom, a finer k-mesh than the energies' moved an energy of adsorption by up to 0.007 eV (0.5%), a wider cell (where the site was the same) by 0.009 eV (0.7%), and more held layers by 0.07 eV (5.0%), where the percentages are of those energies' mean size. The film is taken to be this form of the crystal, though it may grow in another, or be amorphous.", "method": "Plane-wave PAW DFT in our DFT code. rev-vdW-DF2 made the structures and vibrations, from starts that learned potentials proposed, and r²SCAN+rVV10, optB88-vdW and RPBE are single points on those structures. optB88-vdW is close kin to rev-vdW-DF2, so their agreement shows little. RPBE has no dispersion, so it binds large fragments too weakly, to the slab and to each other. A star marks what is adsorbed. Energies are electronic, with no zero-point energy unless they say so. PET-MAD ran with D3 dispersion. The slab is Ni48Si24, with its lowest 32 atoms held, in a cell of 1.05 nm² by 22.5 Å, with a dipole correction. Its k-mesh is 2×2 shifted for structures and 3×3 for energies, which are extrapolated from a Gaussian smearing of 0.2 eV. Each energy had a search for lower electronic states. rev-vdW-DF2's also tested for a magnet, and the other methods have spin only where it found one. In a bond or a structure the slab's atoms are marked (s) and the layer's (l), and z is from the slab's highest atom under the layer alone. Atoms count as bonded within 1.22 times the sum of their covalent radii plus 0.1 Å, and hollows of different stacking aren't told apart. Wavenumbers are with the slab held still, so by the reduced mass the stretch of a bond to one of its atoms is too low, by up to about half where that atom is much the lighter. The layer is held still too, so the stretch of a heavy atom's bond to one of its light atoms can be several times too low. The layer's copies are spectators, and whatever the equation names is added to them. Every structure has that same count, which stay whole on the slab but are arranged anew, and its energy is taken against the layer alone, as its own search arranged it, which needn't be the lowest way. What is added can squeeze the spectators into the rest of a small cell, which can cost more than on a wide face at this coverage. Only a metal atom that is added, bare or in a complex, may bond to spectators, and not if one of its ligands is their like. Any other bond to one counts as another species, and so as another step. Whether such a layer would form, or last at a process's temperature, isn't tested here.", "the_layer_alone_in_rev-vdW-DF2": {"copies_by_their_bonds": {"Cl to 2 Ni": 4, "Cl to 1 Ni and 1 Si": 2}}, "known_errors": ["Against 9 binding energies of H, O and small molecules on Ru, Rh and Ir, derived from measurements, the mean absolute error was 0.33 eV (29% of the mean size) in rev-vdW-DF2, 0.49 (43%) in r²SCAN+rVV10, 0.33 (29%) in optB88-vdW and 0.29 (25%) in RPBE. In rev-vdW-DF2, all of them were too strong. RPBE's error is mostly that of NH₃ and two alkanes, which it binds too weakly or not at all. In rev-vdW-DF2, 7 differences between them of over 0.2 eV (0.61 on average) were 25% off, and 100% had the right sign. So rev-vdW-DF2 missed our pass mark (0.2 eV and 25%, with differences under 50% off and 85% right in sign). Trends between faces are barely tested. No measured case had a halogen, a precursor or a large ligand, or was on Mo or a compound.", "That check is of clean faces. Among spectators only two values were checked, water's binding among O on Ru and CO's barrier to burning among O on Rh (with 0.44 of a layer, against the measured 0.5), and the mean absolute error was 0.18 eV (20% of the mean size) in rev-vdW-DF2, 0.33 (37%) in r²SCAN+rVV10, 0.18 (21%) in optB88-vdW and 0.27 (30%) in RPBE. These are too few for a pass.", "A lower arrangement may exist. A fragment that is no step's reactant has seldom had such a start.", "Of 161 random states and tops on covered faces, a search twice as long from another seed found one lower by over 0.1 eV for 29 (18%), by 1.12 eV at most, and only a higher one for 25. It found one for 1 of the 2 that had none.", "In 14 random cases with no spin in the narrower cells, VASP's r²SCAN+rVV10 gave the saddles' heights over their two ends within 0.008 eV of this program's on average (1.0% of their mean size), and 0.04 eV at worst."], "search": "The learned potential PET-MAD relaxed 64 starts, and then 32 changes to the lowest. One more had DFT's state on the clean face, held while the spectators settled. Some were set aside, as it bonded to a spectator (15 starts); it broke up (5 starts); a spectator rose out of contact with the slab (1 start). Another learned potential relaxed the lowest again. DFT relaxed 6 of the proposed structures.", "reaction": "2 SiH4(g) → SiH3SiH2* + 1.5 H2(g)", "its_energy_eV": {"clean": {"rev-vdW-DF2": -2.75, "r²SCAN+rVV10": -3.12, "optB88-vdW": -2.46, "RPBE": -1.85}}, "in_rev-vdW-DF2": {"bonded": "Si to 3 Ni and 1 Si; H to 1 Ni (×2); Si to 2 Ni", "bonded_on_the_clean_face": "Si to 3 Ni and 1 Si; H to 1 Ni (×2); Si to 2 Ni", "bonds_to_the_slab_Å": {"Si1–Ni(s)": [2.24, 2.35, 2.36], "Si1–Si(s)": [2.91], "H2–Ni(s)": [1.65], "Si4–Ni(s)": [2.33, 2.34], "H7–Ni(s)": [1.58]}, "own_bonds_Å": {"Si1–H2": 1.6, "Si1–H3": 1.49, "Si1–Si4": 2.75, "Si4–H5": 1.49, "Si4–H6": 1.49, "Si4–H7": 1.7}, "bader_charge_e": 0.43, "bader_charges_e": {"Si1": 1.4, "H2": -0.53, "H3": -0.6, "Si4": 1.83, "H5": -0.63, "H6": -0.61, "H7": -0.43}, "work_function_eV": {"the_layer_alone": 5.86, "with_it": 5.39}, "wavenumbers_cm-1": "140 168 198 247 275 287 316 470 516 554 604 671 739 924 1118 1240 1534 1585 2149 2153 2164", "to_the_nearest_spectators_Å": ["H5–Cl(l) 2.73", "H2–Cl(l) 2.79", "Si4–Cl(l) 3.21"]}, "run_times": ["a search for a fragment's layers with the learned potential PET-MAD (86 atoms): 2,637 s on 16 vCPUs (AMD EPYC).", "anneals by molecular dynamics, and relaxations with a learned potential, and not DFT (78 atoms): 63 s on one shared H100.", "relaxations with a learned potential, and not DFT, 2 runs (78 to 85 atoms): 1 s each on one shared H100.", "rev-vdW-DF2 relaxation of a slab in our DFT code, 11 runs (78 to 85 atoms): 54 to 348 s each on 16 vCPUs (AMD EPYC, Intel Xeon).", "rev-vdW-DF2 single point on a slab in our DFT code, with a search for lower electronic states, 4 runs (78 to 85 atoms): 32 to 428 s each on 16 vCPUs (AMD EPYC, Intel Xeon).", "a search for a fragment's poses with the learned potential PET-MAD (79 atoms): 188 s on 16 vCPUs (AMD EPYC).", "a search for a fragment's poses among spectators with the learned potential PET-MAD (85 atoms): 336 s on 16 vCPUs (AMD EPYC).", "a search for spectators' places around a held fragment with the learned potential PET-MAD (85 atoms): 155 s on 16 vCPUs (Intel Xeon).", "r²SCAN+rVV10 single point on a slab in our DFT code, with a search for lower electronic states, 2 runs (78 to 85 atoms): 183 to 193 s each on 16 vCPUs (AMD EPYC, Intel Xeon).", "optB88-vdW single point on a slab in our DFT code, with a search for lower electronic states, 2 runs (78 to 85 atoms): 41 to 44 s each on 16 vCPUs (AMD EPYC).", "RPBE single point on a slab in our DFT code, with a search for lower electronic states, 2 runs (78 to 85 atoms): 36 to 54 s each on 16 vCPUs (AMD EPYC).", "rev-vdW-DF2 force constants of an adsorbate by finite differences in our DFT code, 2 runs (85 atoms): 263 to 563 s each on 16 vCPUs (AMD EPYC)."]}